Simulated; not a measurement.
{"formula": "Ca2NiPaO6", "space_group": "C2/m", "property": "magnetic ground state among collinear orders", "method": {"name": "r²SCAN+U (U = 2.4 eV on Ni)", "program": "dft", "known_error": "On oxides and halides with a U in our tests, it told rightly whether a magnet has a net moment or is an antiferromagnet in 158 of 184, missed measured ordered moments by 0.3 μB on average, and gave an order to 10 of 11 that really have none."}, "notes": ["The moments are spins alone, and a site's is that within a sphere whose radius is about 0.4 of its atom's shortest bond.", "A label such as O1 counts that element's sites, in the structure's order.", "The values with spin–orbit coupling rest on a further run, with no atom moved and the spins started along c. All the others leave it out.", "Few compounds of Pa have been made, so a missing competing phase is likelier than usual.", "In our tests on oxides, the gap in r²SCAN with a U missed measured ones by 0.5 eV on average, and was about as often too wide as too narrow."], "caution": "Some of these results are doubtful; see the notes after them.", "structure": {"cell": {"a": 9.652, "b": 5.552, "c": 5.603, "beta": 121.07}, "sites": [["Ca", "4i", 0.2591, 0, 0.7923], ["Ni", "2a", 0, 0, 0], ["Pa", "2d", 0, 0.5, 0.5], ["O", "4i", 0.255, 0, 0.3708], ["O", "8j", 0.0631, 0.2367, 0.8326]], "relaxed_in": "r²SCAN+U (U = 2.4 eV on Ni)", "starting_structure": "a calculated one from the Alexandria database"}, "values": {"magnetic_order": "antiferromagnetic", "kind_of_order_is_decided_in_this_method": true, "net_moment_μB_per_formula_unit": 0.0, "site_moments_μB": {"Ni": [1.02, -1.02], "O1": [0.06, -0.06], "O2": [0.04, -0.04]}, "with_spin_orbit": {"sizes_of_spin_moments_μB": {"Ni": 1.03}}, "without_it_on_the_same_k_points": {"sizes_of_spin_moments_μB": {"Ni": 1.02}}, "list_of_orders": [{"order": "the ground state's order (spins opposed in none of the Ni–Ni pairs at 5.55 Å, none at 5.57 Å and all at 5.60 Å)", "energy_meV_per_magnetic_atom": -1.0}, {"order": "spins opposed in all of the Ni–Ni pairs at 5.55 Å, half at 5.57 Å and all at 5.60 Å", "energy_meV_per_magnetic_atom": -0.4}, {"order": "parallel spins", "energy_meV_per_magnetic_atom": 0}, {"order": "spins opposed in all of the Ni–Ni pairs at 5.55 Å, half at 5.57 Å and none at 5.60 Å", "energy_meV_per_magnetic_atom": 0.2}]}, "ground_state": {"method": "r²SCAN+U", "program": "dft", "energy_above_hull_meV_per_atom": 118}, "notes_on_the_results": {"notes": ["By their coarse meshes of k-points, the list's energies can be several meV off.", "Spins are parallel out to 5.57 Å, and opposed in all of the Ni–Ni pairs at 5.60 Å and in all at 5.87 Å. The spins form alternating (001) layers, 4.8 Å apart.", "This is the lowest state found from seven collinear starts. The list's distances and energies, per Ni, are from rougher runs with fewer k-points, on the structure relaxed from parallel spins. With the full k-points, and relaxed only where that promised a gain, this state lies 1.0 meV per Ni below parallel spins. Relaxing this order promised next to no gain, so its structure is the one to which the parallel start relaxed. The list leaves out further states, from +0.4 up.", "The electrons with a U may settle in several states, and this is the lowest that a search found in this cell."]}}